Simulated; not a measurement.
{"formula": "MnCoAlB2", "space_group": "Amm2", "property": "electric field gradients and quadrupole couplings", "method": {"name": "r²SCAN", "program": "dft", "known_error": "In our tests on 74 crystals, none a known magnet or with a U, 83 quadrupole couplings lay typically 10% from the measured ones, but small ones can be far off, and in four salts with nearly degenerate d orbitals Fe's Mössbauer splittings were mostly 1.6 to 3 times too large."}, "notes": ["The gradients are for atoms at rest. Vzz is the tensor's principal value of largest size. A coupling is the size of eQVzz/h, for the isotope's tabulated quadrupole moment Q (Stone, IAEA, INDC(NDS)-0833, 2021). A site's number counts its element's sites in the structure's order.", "The gradients are those of the magnetic state, whose order, uneven filling of the orbitals or slight distortion can give a site a gradient or an asymmetry that the structure's symmetry forbids. Where it makes a site's atoms differ, the largest is given. An NQR line leaves out the hyperfine field of that order, which would split it.", "The remaining notes are on the crystal's structure and ground state.", "r²SCAN puts the magnetic metals Cr, Fe and Co too low in energy beside many of their compounds, so one that has been made can seem unstable, most of all where that element is among its competing phases.", "r²SCAN can give a metal moments that are too large, or that the real one lacks, and can choose the wrong order."], "caution": "Some of these results are doubtful; see the notes after them.", "structure": {"cell": {"a": 2.864, "b": 2.946, "c": 10.886}, "sites": [["Mn", "2a", 0, 0, 0], ["Co", "2a", 0, 0, 0.2933], ["Al", "2b", 0.5, 0, 0.6491], ["B", "2b", 0.5, 0, 0.4398], ["B", "2b", 0.5, 0, 0.8539]], "relaxed_in": "r²SCAN", "starting_structure": "a calculated one from the Open Quantum Materials Database"}, "values": {"sites": {"Mn": {"Vzz_1e21_V_per_m2": 1.95, "asymmetry": 0.66, "isotope": "55Mn", "quadrupole_coupling_size_MHz": 15.6, "highest_NQR_line_MHz": 4.36}, "Co": {"Vzz_1e21_V_per_m2": -2.06, "asymmetry": 0.38, "isotope": "59Co", "quadrupole_coupling_size_MHz": 21.0, "highest_NQR_line_MHz": 4.43}, "Al": {"Vzz_1e21_V_per_m2": -1.19, "asymmetry": 0.02, "Vzz_axis": "along c (towards a neighbouring B)", "isotope": "27Al", "quadrupole_coupling_size_MHz": 4.21, "highest_NQR_line_MHz": 1.26}, "B1": {"Vzz_1e21_V_per_m2": -0.64, "asymmetry": 0.87, "isotope": "11B", "quadrupole_coupling_size_MHz": 0.628, "highest_NQR_line_MHz": 0.351}, "B2": {"Vzz_1e21_V_per_m2": -0.3, "asymmetry": 0.05, "isotope": "11B", "quadrupole_coupling_size_MHz": 0.297, "highest_NQR_line_MHz": 0.149}}}, "ground_state": {"method": "r²SCAN", "program": "dft", "energy_above_hull_meV_per_atom": 88, "magnetic_order": "antiferromagnetic"}, "notes_on_the_results": {"notes": ["By Löwdin's projections, Al's p orbital along the axis of Vzz holds 0.71 electrons, and the two across it 0.79 each on average. These counts move charge from anions to cations, so they compare only between sites with like neighbours, and to about 0.03 electron. In our tests an imbalance of under 0.2 electron followed the gradient poorly.", "At Mn, Co, B1 and B2, a coarser mesh of k-points may change the gradient by up to a quarter, or by 0.04 × 10²¹ V/m² where it is small.", "Where the asymmetry is near 1, Vzz's sign and axis say little."]}, "run_times": {"this_property": ["r²SCAN single point with electric field gradients, 2 runs (10 atoms, spin-polarised): 92 s (2,160 k-points) and 2.6 min (4,200 k-points) on 16 vCPUs (AMD EPYC).", "r²SCAN single point (10 atoms, 1,120 k-points, spin-polarised): 59 s on 16 vCPUs (AMD EPYC).", "Together these used 82 vCPU-minutes."]}}